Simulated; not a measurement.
{"material": "amorphous HfAl₂O₅", "defect": "interstitial Cu", "method": "These results are calculated by density functional theory, in the hybrid HSE06 unless a key names another functional. The film is modelled by 6 periodic cells, with no surface, which were chosen from 8 for a low energy and a wide gap. First the learned potential PET-MAD-S 1.6 quenched them from the melt at about 70 K/ps, with springs to keep hot anions from pairing. r²SCAN then aged each by keeping whichever of over 100 local disturbances lowered it, and r²SCAN+rVV10 relaxed it to zero stress. Plain r²SCAN then relaxed its atoms once more. Each site is a random hollow of a cell. The film only relaxes about the defect, and isn't melted or annealed with it, so an impurity that was there during growth may be bonded otherwise. The search can move the defect by a bond or more, and to another place at each charge. Our plane-wave PAW DFT code relaxed each charge at fixed volume and spin, first in r²SCAN (500 eV) from distorted starts and from the neighbouring charges' structures, and then in HSE06 (450 eV) from the best of those, at the k-point (¼, ¼, ¼), with Γ too for the band edges. Spin–orbit coupling and zero-point motion are left out. Charged cells have Kumagai and Oba's correction, and vertical levels that of Gake et al., both in our own code, with the film's dielectric constants from perturbation theory in r²SCAN, at Γ in one to three of its cells.", "known_error": "In our tests, mostly on vacancies, H and main-group guests in oxides and nitrides, a site's thermodynamic level in HSE06 moved by 0.05 eV in VASP at the same structures (root mean square), by 0.2 in a cell four times as large, and by 0.2 with 60% more starts, which moved a mean of six sites by 0.1. Most hardly moved, and a few by 1 eV or more. Those starts moved HSE06's vertical levels by 0.4 eV, and formation energies in both HSE06 and r²SCAN by 0.2, apart from two sites in Si₃N₄. Where we compared them, HSE06's gaps of such cells lay from about 1.5 eV under measured ones (SiO₂ and AlN) to about 1 over (Nb₂O₅), so whether a level near an edge is in a real film's gap isn't settled.", "check_against_measurements": "In HSE06, eleven vertical levels in amorphous oxides were 0.9 eV from measured absorption, photoemission and detrapping energies (root mean square), which misses our bar of 0.6, though an absorption also has the attraction that these leave out. The error in a change was 1.2 eV, against 2.1 for predicting none. HSE06's thermodynamic levels in two silicate glasses failed against redox potentials in melts: under 80% of pairs were in order, and changes were worse than predicting none. A melt compensates each charge and these cells don't, and the errors follow the defect's charge, by about 1 eV for each unit.", "definitions": "A level is the Fermi level at which two relaxed charges are equal in energy, whatever barrier lies between them. A vertical level keeps the atoms of its first charge, and has no attraction between electron and hole. Each method's edges are its own highest filled and lowest empty levels of the same cell with nothing added. They can be tail states, and they and the film's own traps can lie on the miscoordinated atoms that a fast quench leaves. U is the level at which a charge gains an electron less that at which it loses one. It is given only at sites where every carrier is on or beside the defect, and the spin on the Cu changes in both steps with no bond between anions made or broken, so its mean needn't be the difference of the mean levels. A carrier counts as spread if under about half of it lies in a sphere of 15 atoms' volume. So small a cell can't hold a shallow, hydrogen-like state. A state with no unpaired electron is spin-restricted. Each method has its own state of each charge, which is the lowest that it found, except that one with a spread carrier has to be 0.7 eV lower to count, and one with a carrier trapped elsewhere 0.5 eV. Charges that weren't tried can be lower, as the film itself can trap further carriers. A bond is any contact within 0.45 Å of the covalent radii's sum that no third atom bridges at over 80°. Formation energies have the Fermi level at the method's own valence edge, and exchange atoms with fcc Cu. They leave out what the glass itself gained, where undoing the defect shows a gain. If the Cu held all the change, its formal valence would be the charge. An atom's spin or share is that in its Voronoi cell.", "charges_tried": ["+3", "+2", "+1", "0", "−1"], "site": "2 of 6", "place_angstrom": [1.67, 1.95, 4.68], "the_host_cells_atoms_by_number_of_bonds_in_r2scan": {"Al": {"4": 13, "5": 8, "6": 7}, "Hf": {"6": 6, "7": 7, "8": 1}, "O": {"2": 2, "3": 49, "4": 19}}, "structure_before_relaxing_made_from_the_r2scan_host": {"lattice_angstrom": [[10.732, -0.236, -0.228], [-0.23, 10.615, 0.02], [-0.227, 0.023, 10.949]], "positions_angstrom": {"Al1": [4.7, 9.43, 9.65], "Al2": [2.92, 1.14, 8.83], "Al3": [5.49, 3.4, 0.52], "Al4": [5.31, 6.59, 3.25], "Al5": [2.24, 4.52, 8.93], "Al6": [5.73, 9.26, 7.14], "Al7": [6.22, 8.2, 0.74], "Al8": [2.58, 7.55, 4.81], "Al9": [5.25, 9.54, 4.17], "Al10": [9.05, 7.23, 0.06], "Al11": [7.95, 2.32, 3.15], "Al12": [4.5, 2.11, 3.25], "Al13": [7.86, 7.38, 3.32], "Al14": [5.04, 6.18, 6.59], "Al15": [5.91, 1.43, 9.15], "Al16": [9.43, 2.27, 7.7], "Al17": [-0.6, 1.37, 5.15], "Al18": [4.65, 0.27, 1.13], "Al19": [2.67, 4.89, 3.55], "Al20": [5.08, 3.78, 8.22], "Al21": [10.55, 3.86, 3.59], "Al22": [0.62, 2.43, 10.45], "Al23": [8.09, 4.91, 1.52], "Al24": [1.06, 1.83, 2.57], "Al25": [8.66, 4.99, 9.36], "Al26": [5.43, 4.01, 4.84], "Al27": [6.66, 6.83, 8.88], "Al28": [0.74, 5.28, 6.14], "Hf29": [8.53, -0.19, 9.1], "Hf30": [0.55, 10.45, 7.16], "Hf31": [2.9, 3.01, 6.3], "Hf32": [6.69, 1.67, 5.87], "Hf33": [3.79, 6.57, 0.07], "Hf34": [2.6, 7.97, 8.03], "Hf35": [10.46, 7.96, 4.89], "Hf36": [9.47, 9.7, 1.72], "Hf37": [1.23, 9.52, 10.48], "Hf38": [2.37, 10.08, 3.18], "Hf39": [0.43, 5.35, 0.76], "Hf40": [8.85, 2.06, 0.38], "Hf41": [9.8, 7.6, 8.19], "Hf42": [8.47, 5.2, 6.17], "O43": [7.37, 1.32, 10.04], "O44": [5.61, 3.12, 9.79], "O45": [8.56, 1.0, 2.12], "O46": [9.34, 3.96, -0.15], "O47": [6.26, 10.12, 8.63], "O48": [1.96, 6.53, 0.77], "O49": [9.52, 6.05, 1.44], "O50": [4.96, 7.33, 1.59], "O51": [9.13, 8.64, 3.42], "O52": [10.24, 9.81, 8.72], "O53": [1.07, 6.51, 4.94], "O54": [5.51, 7.72, 10.0], "O55": [2.69, 1.59, 3.19], "O56": [4.2, 3.96, 3.42], "O57": [10.38, 6.22, 6.79], "O58": [1.9, 4.11, 4.96], "O59": [4.45, 4.78, 0.48], "O60": [4.18, 9.16, 7.9], "O61": [0.35, -0.11, 5.1], "O62": [10.02, 4.21, 5.24], "O63": [8.95, 3.92, 7.9], "O64": [4.89, 0.15, 2.99], "O65": [1.16, 4.1, 10.24], "O66": [5.64, 5.45, 8.22], "O67": [8.44, 1.53, 4.71], "O68": [5.61, 9.82, 0.44], "O69": [3.46, 6.46, 3.61], "O70": [-0.24, 8.7, 0.62], "O71": [7.01, 5.95, 2.56], "O72": [1.09, 4.65, 2.64], "O73": [3.33, 3.12, 8.55], "O74": [2.4, 1.25, 7.08], "O75": [1.44, 8.68, 6.45], "O76": [8.18, 8.29, 9.41], "O77": [8.15, 6.2, 7.97], "O78": [7.16, 3.35, 1.19], "O79": [6.3, 2.51, 3.73], "O80": [7.91, 8.2, 1.21], "O81": [7.03, 3.76, 5.82], "O82": [9.57, 8.8, 6.56], "O83": [0.73, 0.12, 2.37], "O84": [0.29, 2.5, 1.15], "O85": [4.73, 2.02, 1.36], "O86": [9.45, 0.06, -0.01], "O87": [5.92, 10.25, 5.67], "O88": [3.42, 6.95, 6.39], "O89": [2.99, 6.09, 9.05], "O90": [5.65, 2.14, 7.56], "O91": [9.93, 6.18, 9.88], "O92": [-0.16, 1.77, 6.82], "O93": [1.49, 4.33, 7.38], "O94": [4.53, 2.18, 5.2], "O95": [6.24, 8.18, 3.67], "O96": [9.89, 1.83, 9.33], "O97": [4.4, 0.63, 9.7], "O98": [8.98, 3.76, 2.75], "O99": [2.82, 10.04, 1.22], "O100": [1.99, 10.06, 8.61], "O101": [8.11, 1.12, 7.39], "O102": [6.15, 7.59, 7.14], "O103": [7.46, 5.95, 10.43], "O104": [1.76, 1.18, 10.21], "O105": [3.13, 8.56, 10.18], "O106": [1.31, 8.53, 3.74], "O107": [0.9, 7.92, 9.18], "O108": [0.13, 2.37, 3.92], "O109": [3.63, 9.02, 4.52], "O110": [5.69, 5.81, 4.9], "O111": [8.69, 6.62, 4.74], "O112": [4.43, 4.34, 6.48], "Cu113": [1.67, 1.95, 4.68]}}, "gap_in_hse06_ev": 5.89, "gap_in_r2scan_ev": 4.81, "levels": [{"charges": "+3/+2", "above_valence_edge_in_hse06_ev": 0.21, "below_conduction_edge_in_hse06_ev": 5.67, "above_valence_edge_in_r2scan_ev": -0.09, "notes_on_hse06": ["Here the spin changes on the atoms beside the Cu, and hardly on the Cu itself."]}, {"charges": "+2/+1", "above_valence_edge_in_hse06_ev": 1.98, "below_conduction_edge_in_hse06_ev": 3.91, "above_valence_edge_in_r2scan_ev": 1.22}, {"charges": "+1/0", "above_valence_edge_in_hse06_ev": 4.92, "below_conduction_edge_in_hse06_ev": 0.97, "above_valence_edge_in_r2scan_ev": 4.02}, {"charges": "0/−1", "above_valence_edge_in_hse06_ev": 4.32, "below_conduction_edge_in_hse06_ev": 1.57, "above_valence_edge_in_r2scan_ev": 3.33}, {"charges": "+1/−1", "above_valence_edge_in_hse06_ev": 4.62, "below_conduction_edge_in_hse06_ev": 1.27, "above_valence_edge_in_r2scan_ev": 3.67}], "vertical_levels": [{"from_charge": "+3", "to_charge": "+2", "above_valence_edge_in_hse06_ev": 1.84, "below_conduction_edge_in_hse06_ev": 4.05}, {"from_charge": "+2", "to_charge": "+1", "above_valence_edge_in_hse06_ev": 3.71, "below_conduction_edge_in_hse06_ev": 2.18}, {"from_charge": "+1", "to_charge": "+2", "above_valence_edge_in_hse06_ev": 0.37, "below_conduction_edge_in_hse06_ev": 5.52}, {"from_charge": "0", "to_charge": "+1", "above_valence_edge_in_hse06_ev": 3.17, "below_conduction_edge_in_hse06_ev": 2.72}, {"from_charge": "0", "to_charge": "−1", "above_valence_edge_in_hse06_ev": 5.81, "below_conduction_edge_in_hse06_ev": 0.08}, {"from_charge": "−1", "to_charge": "0", "above_valence_edge_in_hse06_ev": 2.74, "below_conduction_edge_in_hse06_ev": 3.14}], "u_by_charge_in_hse06_ev": {"+1": 2.94, "0": -0.6}, "states_in_hse06": [{"charge": "+3", "unpaired_electrons": 2, "carriers": "on or beside the defect", "lowest_of_the_charges_tried_at_fermi_levels": "below 0.21 eV", "formation_energy_in_r2scan_ev": -2.07, "correction_included_in_hse06_ev": 1.85, "bonds_of_the_added_Cu": "O at 1.92, O at 1.94, O at 2.02, O at 2.08, O at 2.40 Å", "atoms_with_most_spin": [{"atom": "O94", "spin": 0.84, "from_the_added_atom_angstrom": 2.0, "bonds": "Cu at 2.02, Al at 2.04, Hf at 2.36 Å"}, {"atom": "Cu113", "spin": 0.73}, {"atom": "O55", "spin": 0.2, "from_the_added_atom_angstrom": 3.5, "bonds": "Al at 1.75, Al at 1.85, Hf at 2.12 Å"}], "other_minima": [{"uncorrected_energy_over_this_in_hse06_ev": 0.15, "unpaired_electrons": 0}], "unpaired_electrons_tried_in_either_method": [0, 2], "starts": {"HSE06": 2, "r²SCAN": 20}, "largest_force_ev_per_angstrom": 0.052, "relaxed_positions_of_atoms_that_moved_over_0.15_angstrom": {"Al12": [4.48, 2.05, 3.11], "Al14": [5.1, 6.34, 6.52], "Al16": [9.57, 2.31, 7.77], "Al18": [4.67, 0.28, 0.93], "Al20": [5.07, 3.7, 8.08], "Hf31": [2.67, 3.03, 6.36], "Hf32": [6.99, 1.65, 6.0], "Hf38": [2.42, 10.06, 2.98], "O53": [1.07, 6.67, 5.07], "O55": [2.7, 1.56, 2.96], "O60": [4.16, 9.3, 7.76], "O64": [4.87, 0.07, 2.83], "O66": [5.56, 5.41, 8.01], "O74": [2.52, 1.12, 7.08], "O75": [1.67, 8.93, 6.4], "O79": [6.16, 2.37, 3.93], "O82": [9.71, 8.75, 6.6], "O92": [0.01, 1.87, 6.85], "O94": [3.74, 1.5, 4.93], "O99": [2.83, 10.0, 1.06], "O101": [8.33, 1.07, 7.39], "O109": [3.68, 9.15, 4.61], "O112": [4.45, 3.88, 6.28], "Cu113": [3.29, -0.2, 5.92]}}, {"charge": "+2", "unpaired_electrons": 1, "carriers": "on or beside the defect", "lowest_of_the_charges_tried_at_fermi_levels": "above 0.21 eV and below 1.98 eV", "formation_energy_in_r2scan_ev": -2.16, "correction_included_in_hse06_ev": 0.97, "bonds_of_the_added_Cu": "O at 1.93, O at 1.97, O at 1.99, O at 2.20 Å", "atoms_with_most_spin": [{"atom": "Cu113", "spin": 0.7}, {"atom": "O94", "spin": 0.11, "from_the_added_atom_angstrom": 2.0, "bonds": "Al at 1.95, Cu at 1.99, Hf at 2.14 Å"}], "unpaired_electrons_tried_in_either_method": [1], "starts": {"HSE06": 2, "r²SCAN": 13}, "largest_force_ev_per_angstrom": 0.011, "relaxed_positions_of_atoms_that_moved_over_0.15_angstrom": {"Al26": [5.57, 4.08, 4.78], "Hf32": [6.88, 1.65, 5.96], "Hf38": [2.41, 10.07, 2.98], "O53": [1.08, 6.64, 5.08], "O55": [2.67, 1.54, 2.93], "O56": [4.18, 3.86, 3.56], "O57": [10.38, 6.09, 6.92], "O60": [4.16, 9.29, 7.78], "O64": [4.86, 0.07, 2.87], "O75": [1.69, 8.92, 6.38], "O79": [6.19, 2.43, 3.9], "O82": [9.73, 8.72, 6.57], "O94": [4.02, 1.61, 5.12], "O99": [2.83, 10.0, 1.06], "O109": [3.67, 9.17, 4.63], "O112": [4.52, 4.13, 6.34], "Cu113": [3.34, -0.09, 5.91]}}, {"charge": "+1", "unpaired_electrons": 0, "carriers": "on or beside the defect", "lowest_of_the_charges_tried_at_fermi_levels": "above 1.98 eV and below 4.62 eV", "formation_energy_in_r2scan_ev": -0.94, "correction_included_in_hse06_ev": 0.34, "bonds_of_the_added_Cu": "O at 1.94, O at 1.96, O at 2.40 Å", "unpaired_electrons_tried_in_either_method": [0, 2], "starts": {"HSE06": 1, "r²SCAN": 14}, "largest_force_ev_per_angstrom": 0.045, "relaxed_positions_of_atoms_that_moved_over_0.15_angstrom": {"O74": [2.51, 1.18, 7.0], "Cu113": [3.42, -0.19, 5.98]}}, {"charge": "0", "unpaired_electrons": 1, "carriers": "on or beside the defect", "formation_energy_in_r2scan_ev": 3.08, "bonds_of_the_added_Cu": "O at 2.04, O at 2.14, Hf at 2.70 Å", "atoms_with_most_spin": [{"atom": "Cu113", "spin": 0.38}, {"atom": "Hf38", "spin": 0.22, "from_the_added_atom_angstrom": 2.7, "bonds": "O at 1.96, O at 2.08, O at 2.14, O at 2.17, O at 2.20, O at 2.39, Cu at 2.70 Å"}], "unpaired_electrons_tried_in_either_method": [1], "starts": {"HSE06": 1, "r²SCAN": 17}, "largest_force_ev_per_angstrom": 0.037, "relaxed_positions_of_atoms_that_moved_over_0.15_angstrom": {"O55": [2.73, 1.66, 2.98], "O61": [0.17, -0.15, 5.16], "O109": [3.73, 8.87, 4.42], "Cu113": [3.34, 0.37, 5.64]}}, {"charge": "−1", "unpaired_electrons": 0, "carriers": "on or beside the defect", "lowest_of_the_charges_tried_at_fermi_levels": "above 4.62 eV", "formation_energy_in_r2scan_ev": 6.41, "correction_included_in_hse06_ev": -0.07, "bonds_of_the_added_Cu": "O at 2.15, O at 2.32, Hf at 2.63, Hf at 2.75 Å", "unpaired_electrons_tried_in_either_method": [0], "starts": {"HSE06": 1, "r²SCAN": 18}, "largest_force_ev_per_angstrom": 0.026, "relaxed_positions_of_atoms_that_moved_over_0.15_angstrom": {"Al2": [2.92, 1.16, 9.06], "Al13": [7.92, 7.28, 3.19], "Hf30": [0.68, 10.64, 7.08], "Hf35": [10.3, 7.92, 4.97], "Hf37": [1.33, 9.5, 10.64], "Hf38": [2.43, 10.1, 3.36], "O52": [10.1, 9.85, 8.34], "O55": [2.73, 1.66, 2.99], "O57": [10.34, 6.06, 6.84], "O61": [-0.12, -0.24, 5.31], "O73": [3.41, 3.28, 8.67], "O74": [2.25, 1.55, 7.5], "O75": [0.96, 8.58, 6.85], "O82": [9.01, 8.33, 6.45], "O104": [1.79, 1.19, 10.42], "O106": [1.34, 8.64, 4.03], "O107": [0.89, 8.0, 9.37], "O109": [3.8, 8.76, 4.28], "O111": [8.7, 6.44, 4.58], "Cu113": [3.27, 0.46, 5.71]}}]}